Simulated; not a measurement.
{"formula": "KCu3S2", "space_group": "C2/m", "property": "the band gap in LAK, TASK, mTASK or HLE17, semilocal stand-ins for a hybrid", "method": {"name": "a meta-GGA made for gaps, starting from the crystal as relaxed in r²SCAN", "program": "VASP 6.6.1", "settings": {"functional": "HLE17"}, "run_in": "HLE17", "in_general": "Each meta-GGA is self-consistent on the ground state's structure and magnetic order, without spin–orbit coupling. In our tests against measured gaps, mean errors for s–p semiconductors and wide-gap insulators were: TASK +0.1 and −0.5 eV, mTASK +0.4 and +0.5, LAK −0.2 and −2.4, HLE17 −0.3 and −1.7, and r²SCAN −0.6 and −2.5. All were low for oxides with empty d shells, and TASK averaged −0.7 in oxides and fluorides. VASP gives the levels, and our own scripts find the band edges. Any check in GPAW calls Libxc through a wrapper of our own for LAK and HLE17, and makes some of its PAW files afresh.", "caveats": ["HLE17's authors scaled its exchange and correlation empirically, partly to match semiconductors' measured band gaps, and this crystal may have been among those used."]}, "structure": {"cell": {"a": 14.52, "b": 3.869, "c": 8.246, "beta": 113.04}, "sites": [["K", "4i", 0.1338, 0, 0.0434], ["Cu", "4i", 0.0649, 0, 0.4115], ["Cu", "4i", 0.31, 0, 0.5799], ["Cu", "4i", 0.4061, 0, 0.3614], ["S", "4i", 0.1935, 0, 0.691], ["S", "4i", 0.4774, 0, 0.7589]], "relaxed_in": "r²SCAN", "starting_structure": "a measured one from the Crystallography Open Database"}, "values": {"band_gap_in_HLE17_in_eV": 1.21, "excess_of_the_least_direct_gap_over_the_band_gap_in_HLE17_in_eV": 0.07}, "notes_on_the_results": {"notes": ["Band gap in HLE17, by VASP, on the structure that r²SCAN gave: 1.21 eV, indirect, from the zone-boundary point k = (1, 0, −0.5) to Γ. The least direct gap is 1.28 eV, at Γ. Here k is in the reciprocal axes of the conventional cell.", "Band gap in r²SCAN itself, by our DFT code in the ground state: 0.77 eV, indirect, from the zone-boundary point k = (1, 0, −0.5) to Γ."]}, "run_times": {"this_calculation": ["VASP, HLE17 ground state and band-edge search (12 atoms, 96 k-points): 8.2 min on 16 vCPUs (Intel Xeon)."]}}